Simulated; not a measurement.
{"formula": "Sc6PdZn5", "space_group": "Cmmm", "property": "optical response and colour of a metal", "method": {"name": "r²SCAN", "program": "dft", "known_error": "In our tests on 21 metals, its reflectance near 633 nm missed the measured one by 4 percentage points in the median, but by 19 to 28 in copper, TiN and AuAl₂, and in an earlier test by 38 in VN."}, "notes": ["The spectrum is that of independent particles, without local fields or spin–orbit coupling. The free electrons' damping isn't calculated, but taken as 0.1 eV. The transitions between bands are smeared by 0.1 eV, and their lifetimes, which would smooth peaks and dips, are left out.", "A reflectance is a flat surface's at normal incidence, and the colour is that of its mirror reflection in daylight. They and ε are means over polarisations. The film is free-standing and has that mean ε, and the sunlight is AM1.5G. The sphere is far smaller than the wavelength, and a value for a range is a mean over photon energy.", "The lowest plasmon is taken as the first energy at which ε₁ rises through zero with an ε₂ under 2, or under 5 if that zero is sharp. The strongest peak of energy loss can lie far higher. Over 8 eV ε₁ often grazes zero, so the plasmon can be many eV wide, and another zero could have counted. Its energy hasn't been tested against measurement."], "values": {"unscreened_plasma_energy_of_free_electrons_eV": 3.69, "least_unscreened_plasma_energy_over_polarisations_eV": 3.15, "polarisation_of_plasmon_and_onset": "along a", "lowest_plasmon_eV": 13.07, "interband_onset_eV": null, "reflectance_percent": {"450 nm": 43, "550 nm": 46, "633 nm": 48, "650 nm": 48}, "permittivity_at_633_nm": {"ε1": -0.1, "ε2": 14}, "interband_ε2": {"0.5 eV": 49, "0.75 eV": 26, "1 eV": 14, "1.25 eV": 14, "1.5 eV": 17, "2 eV": 14, "3 eV": 10, "5 eV": 8.4}, "plasmonic_quality_−ε1/ε2_at_633_nm": 0.01, "colour_CIELAB": {"L*": 73, "a*": 1, "b*": 3, "C*": 3}, "sunlight_absorbed_by_an_opaque_piece_percent": 46, "daylight_through_a_10_nm_film_percent": 34, "width_of_hyperbolic_range_eV": 0.0, "absorption_of_a_small_sphere_in_water_um2_per_um3": {"400 to 700 nm": 20, "700 to 1350 nm": 8.5}, "mean_interband_ε2_from_800_to_2500_nm": 21}, "structure": {"cell": {"a": 4.704, "b": 14.088, "c": 6.644}, "sites": [["Sc", "4k", 0, 0, 0.2479], ["Sc", "8n", 0, 0.3345, 0.2492], ["Pd", "2b", 0.5, 0, 0], ["Zn", "2c", 0.5, 0, 0.5], ["Zn", "4i", 0, 0.1697, 0], ["Zn", "4j", 0, 0.1676, 0.5]], "relaxed_in": "r²SCAN", "starting_structure": "a calculated one from the Alexandria database"}, "ground_state": {"method": "r²SCAN", "program": "dft", "energy_above_hull_meV_per_atom": 0, "magnetic_order": "none"}, "notes_on_the_results": {"notes": ["The free electrons' plasma energy is 3.69 eV (4.3 along a, 3.6 along b and 3.2 along c). The plasmon is given for light polarised along a, where the crystal conducts best. That polarisation's ε₁ first rises through zero at 1.27 eV, but with an ε₂ of 14 that is too damped to count as a plasmon. The lowest zero that is sharp, or has little loss, is the plasmon at 13.07 eV.", "Up to 8 eV, the mean ε₂ of the transitions between bands has a local peak of 17 at 1.5 eV. For light polarised along a, the ε₂ of the transitions between bands is already over 1 at 0.3 eV, the lowest energy that is looked at, so no onset is given. A clear window, in which it stays under 1 just above the plasmon, is looked for only where the plasmon lies under 5 eV.", "At 633 nm, by axis, ε is 0.40 + 14i along a, −0.19 + 14i along b and −0.51 + 14i along c.", "The absorption of a small sphere of it in water has no strong, clear peak between 0.5 and 5 eV, but rises to 53 μm² per μm³ by 5 eV. The sphere's plasmon needs ε₁ near −3.5 and a small ε₂.", "From 4.93 eV to 5.65 eV, ε₁ is negative for one polarisation and positive for another, and that is the widest of several such stretches. But to count as hyperbolic it has to be larger in size than ε₂ in both, and no such range is 0.05 eV wide. Within that stretch it comes nearest at 5.44 eV, where ε is 0.38 + 8.3i along a, 0.02 + 8.2i along b and −0.78 + 8.7i along c."]}, "run_times": {"this_property": ["r²SCAN single point with independent-particle optics (12 atoms, 270 k-points, 135-point k-mesh for the optics, 173 bands, k·p interpolation between the k-points): 1.8 min on 4 vCPUs (AMD EPYC)."]}}